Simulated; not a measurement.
{"formula": "MgSn2O3", "space_group": "Pnma", "property": "Seebeck coefficient against doping and temperature", "of": {"carriers": "electrons"}, "method": {"name": "Boltzmann equation at a constant relaxation time, on HSE06's bands with spin–orbit coupling, as our own script fitted them to its levels and r²SCAN's", "program": "The DFT code and BoltzTraP2 26.3.1", "known_error": "In our only tests with gaps over 1 eV in r²SCAN, on three oxides and TiCoSb, whose gaps reach 2.2 eV, it fell short of all 14 measured coefficients, typically by a third. Our checks add no k-points between the lines that a note describes, so a value can occasionally be off by several times what they show, above all where many bands cross near an edge, as in a supercell."}, "notes": ["Each mass is that of one parabolic band with as many electrons and the same conductivity or Seebeck coefficient.", "The values without an axis are for grains of all orientations side by side.", "While one sign of carrier conducts, the coefficient depends on how the relaxation time changes with energy, and not on its length. The second set of values has scattering in proportion to the density of states, which in doped crystals missed measurements by more, nearly always falling short, and sometimes had the wrong sign.", "Doping only moves the Fermi level in the static crystal's bands, which is crude at 10²¹ per cm³. Phonon drag and polarons are left out, and whether the crystal can be so doped or so heated isn't calculated.", "The remaining notes are on the crystal's structure and ground state.", "The gap in r²SCAN is typically 20 to 30% too narrow, by our tests."], "values": {"net_doping_per_cm3": [1e+18, 1e+19, 1e+20, 1e+21], "seebeck_coefficient_microvolt_per_K": {"300 K": [-436, -243, -88, -46], "600 K": [-542, -346, -174, -83], "900 K": [-623, -426, -243, -112]}, "seebeck_coefficient_with_scattering_by_density_of_states_microvolt_per_K": {"300 K": [-389, -199, -52, -12], "600 K": [-474, -277, -96, -3], "900 K": [-530, -332, -144, -19]}, "seebeck_coefficient_by_axis_microvolt_per_K": {"a": {"300 K": [-434, -241, -87, -60], "600 K": [-547, -352, -184, -97], "900 K": [-638, -442, -261, -126]}, "b": {"300 K": [-438, -245, -93, -54], "600 K": [-556, -361, -193, -100], "900 K": [-649, -452, -270, -132]}, "c": {"300 K": [-436, -243, -86, -29], "600 K": [-532, -336, -158, -54], "900 K": [-599, -402, -216, -80]}}, "conductivity_over_relaxation_time_1e18_per_ohm_m_s": {"300 K": [0.074, 0.74, 7.0, 43], "600 K": [0.068, 0.68, 6.3, 41], "900 K": [0.058, 0.57, 5.4, 39]}, "conductivity_over_relaxation_time_by_axis_1e18_per_ohm_m_s": {"a": {"300 K": [0.046, 0.45, 4.2, 33], "600 K": [0.042, 0.42, 3.9, 32], "900 K": [0.037, 0.37, 3.6, 30]}, "b": {"300 K": [0.06, 0.6, 5.8, 48], "600 K": [0.057, 0.57, 5.6, 48], "900 K": [0.053, 0.53, 5.2, 46]}, "c": {"300 K": [0.12, 1.2, 11, 49], "600 K": [0.11, 1.0, 9.5, 45], "900 K": [0.082, 0.82, 7.4, 41]}}, "undoped_seebeck_coefficient_microvolt_per_K": {"900 K": -188}, "undoped_seebeck_coefficient_with_scattering_by_density_of_states_microvolt_per_K": {"900 K": -313}, "undoped_seebeck_coefficient_by_axis_microvolt_per_K": {"a": {"900 K": -74}, "b": {"900 K": -663}, "c": {"900 K": null}}, "undoped_conductivity_over_relaxation_time_1e18_per_ohm_m_s": {"900 K": 0.00035}, "undoped_conductivity_over_relaxation_time_by_axis_1e18_per_ohm_m_s": {"a": {"900 K": 0.00025}, "b": {"900 K": 0.00024}, "c": {"900 K": 0.00055}}, "undoped_carriers_of_each_sign_per_cm3": {"900 K": 3500000000000000.0}, "fermi_level_above_the_conduction_band_bottom_eV": {"300 K": [-0.07, 0.0, 0.11, 0.32], "600 K": [-0.19, -0.07, 0.08, 0.31], "900 K": [-0.35, -0.17, 0.02, 0.29]}, "conductivity_mass_in_electron_masses": {"300 K": [0.38, 0.38, 0.4, 0.65], "600 K": [0.41, 0.42, 0.45, 0.68], "900 K": [0.49, 0.49, 0.52, 0.73]}, "seebeck_mass_in_electron_masses": {"300 K": [0.64, 0.64, 0.67, 1.6], "600 K": [0.73, 0.73, 0.82, 1.4], "900 K": [0.91, 0.92, 0.99, 1.4]}, "highest_power_factor_over_relaxation_time_1e10_W_per_m_K2_s": {"300 K": 10, "600 K": 29, "900 K": 50}, "doping_at_that_power_factor_per_cm3": {"300 K": 7e+20, "600 K": 7e+20, "900 K": 8e+20}, "seebeck_coefficient_at_that_power_factor_microvolt_per_K": {"300 K": -55, "600 K": -94, "900 K": -126}, "with_a_coefficient_of_at_least_100_microvolt_per_K": {"highest_power_factor_over_relaxation_time_1e10_W_per_m_K2_s": {"300 K": 5.7, "600 K": 29}, "doping_at_that_power_factor_per_cm3": {"300 K": 5e+19, "600 K": 6e+20}, "seebeck_coefficient_at_that_power_factor_microvolt_per_K": {"300 K": -131, "600 K": -100}}, "gap_of_these_bands_eV": 1.61}, "structure": {"cell": {"a": 6.298, "b": 3.62, "c": 16.485}, "sites": [["Mg", "4c", 0.2205, 0.25, 0.1681], ["Sn", "4c", 0.2677, 0.25, 0.5037], ["Sn", "4c", 0.3571, 0.25, 0.8326], ["O", "4c", 0.0409, 0.25, 0.2675], ["O", "4c", 0.088, 0.25, 0.0513], ["O", "4c", 0.1771, 0.25, 0.6346]], "relaxed_in": "r²SCAN", "starting_structure": "a calculated one from the Open Quantum Materials Database"}, "ground_state": {"method": "r²SCAN", "program": "dft", "energy_above_hull_meV_per_atom": 101, "magnetic_order": "none"}, "notes_on_the_results": {"notes": ["The bands are r²SCAN's, corrected by a fit to HSE06's own levels at 36 k-points. Near the edges the fit misses a point that is left out of it by about 2 meV, on average.", "The bands have a gap of 1.61 eV, against a gap of 1.27 eV in r²SCAN with spin–orbit coupling.", "The sums count the calculated bands' states within 1.2 eV of the band edges, with BoltzTraP2's limit on the Fermi function's argument (fd._FD_XMAX) set to 60. For the second set, our script finds the mean squared velocity at each energy in bins of 0.005 meV, on up to eight randomly shifted k-meshes.", "BoltzTraP2 interpolated the bands from 810 k-points that symmetry leaves distinct, and misses further points near the edges by about 4 meV. The crystal's lattice planes lie up to 16.5 Å apart, so each k-point near a band edge was put on a line of 16 across the zone, at right angles to those planes. As a check, the sums were repeated with lines of half as many, and with a Fourier series that is smoother from one line to the next, each time with other random shifts. That changes the given tables of Seebeck coefficients and conductivities by 3% or less, with a coefficient's size taken as at least 86 μV/K and at most 500. Any that it changes by over 5%, or doesn't give, is null, as is an axis's coefficient wherever its conductivity is. So is any mass or power factor that rests on one, or itself changes by over 10%, or whose best doping isn't settled.", "The undoped values hang on the gap, and the coefficient above all on the assumption that electrons and holes have the same relaxation time. At 900 K they hold only for a perfect crystal, since a real one's defects can outnumber so few carriers. At 300 and 600 K so few carriers cross the gap that they aren't given.", "The highest power factor is sought among the dopings of 10¹⁷ to 10²¹ per cm³ that give the coefficient the carriers' own sign, and leave the Fermi level within 0.5 eV of the gap. At 300 and 600 K its coefficient is under 100 μV/K in size, so the carriers' own conduction of heat would leave a poor thermoelectric."]}, "run_times": {"this_property": ["r²SCAN+SOC single point with band energies, 8 runs (24 atoms, 30 k-points): from 12 s (bands at 2 k-points) to 57 s (bands at 67 k-points) on 16 vCPUs (AMD EPYC), summing to 4.5 min.", "Gaussian-process model of a hybrid's correction to the bands, 3 runs: 1 s each on 4 vCPUs (Intel Xeon), summing to 3 s.", "HSE06+SOC single point with band energies, 5 runs (24 atoms, 15 k-points, bands at 6 k-points, light settings): 66 to 81 s each on 32 vCPUs, summing to 6.1 min.", "r²SCAN+SOC single point with band energies, 9 runs (24 atoms, 30 k-points): from 47 s (bands at 64 k-points) to 3.6 min (bands at 65 k-points) on 16 vCPUs (Intel Xeon), summing to 19 min.", "BoltzTraP2, band interpolation and Boltzmann transport, 3 runs (24 atoms, 7 bands): from 7 s (422 irreducible k-points) to 22 s (810 irreducible k-points) on 4 vCPUs (AMD EPYC), summing to 51 s.", "Together these used 9.5 vCPU-hours."]}}